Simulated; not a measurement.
{"formula": "Ni2SnTe", "space_group": "P-6m2", "property": "orbital make-up of the electronic states", "method": {"name": "r²SCAN, with Löwdin's projections of the states", "program": "our DFT code", "known_error": "In our tests on 61 crystals, our DFT code and VASP agreed within 0.05 eV on a centre and 1 point on a share nine times in ten, but another choice of orbitals often changes a share by 10 to 60% of itself, and typically moves a centre by 0.1 eV, or by 0.3 for an early metal's d and 0.7 for a metal's p."}, "notes": ["Our DFT code projects the states on free atoms' orbitals, made orthogonal by Löwdin's method, and our own script averages over energy, so counts and shares are approximate.", "A shell's centre is the mean energy of the middle 80% of its filled states, over all its element's atoms, and its marks are the means around their 10% and 90% points. Its count includes its share of the bonds, so a formally empty shell has one too.", "Energies are from the Fermi level, and states are counted down to −12 eV, or −17 for Sn 5s, Sn 5p, Te 5s and Te 5p. A shell may have gaps between its marks, so its centre is a mean and needn't be a level. Weight in a distant band can pull a mark far out, and the centre too.", "Densities of states are of both spins, and are converged to about 5%, except beside narrow peaks and in dips. Those at the Fermi level are averaged over about 0.1 eV, so beside a steep edge they take in its tail.", "The rest of the states lies in shells that aren't named, such as most elements' outer s, or in no orbital, as between the atoms. Most metals' empty p shells aren't projected on, so their neighbours' counts and shares take in part of that weight.", "These states are calculated without spin–orbit coupling, which would split Sn 5p and Te 5p."], "structure": {"cell": {"a": 3.942, "c": 5.17}, "sites": [["Ni", "2g", 0, 0, 0.2504], ["Sn", "1c", "1/3", "2/3", 0], ["Te", "1f", "2/3", "1/3", 0.5]], "relaxed_in": "r²SCAN", "starting_structure": "a calculated one, made by putting other elements into a structure from the Materials Project or the Crystallography Open Database and relaxing it with the learned potential PET-OMat"}, "values": {"filled_shells": {"Ni 3d": {"electrons_per_atom": 8.9, "centre_eV": -2.07, "lower_mark_eV": -3.6, "upper_mark_eV": -0.9}, "Sn 5s": {"electrons_per_atom": 1.6, "centre_eV": -7.76, "lower_mark_eV": -9.5, "upper_mark_eV": -3.8}, "Sn 5p": {"electrons_per_atom": 2.7, "centre_eV": -3.66, "lower_mark_eV": -8.1, "upper_mark_eV": -1.3}, "Te 5s": {"electrons_per_atom": 1.8, "centre_eV": -12.54, "lower_mark_eV": -13.6, "upper_mark_eV": -6.9}, "Te 5p": {"electrons_per_atom": 4.3, "centre_eV": -4.58, "lower_mark_eV": -7.3, "upper_mark_eV": -1.3}}, "states_at_the_fermi_level_per_eV_per_atom": 0.43, "mean_states_per_eV_per_atom_in_ranges_from_the_fermi_level": {"−1.5 to 0 eV": 0.97, "−0.3 to 0 eV": 0.54, "0 to 0.3 eV": 0.4, "0 to 1.5 eV": 0.38}, "shares_at_the_fermi_level_percent": {"Ni 3d": 54, "Te 5p": 23, "Sn 5p": 11, "Sn 5s": 6, "Te 5s": 1, "the rest": 5}, "states_at_the_fermi_level_per_eV_per_atom_of_its_element": {"Ni 3d": 0.47, "Sn 5s": 0.1, "Sn 5p": 0.2, "Te 5s": 0.023, "Te 5p": 0.4}}, "ground_state": {"method": "r²SCAN", "program": "our DFT code", "energy_above_hull_meV_per_atom": 23, "magnetic_order": "none"}, "notes_on_the_results": {"notes": ["Within 1.5 eV of the Fermi level the density of states, per eV and atom and averaged over about 0.1 eV, is highest (2.20) at −1.35 eV. Within 1.5 eV of the Fermi level it is lowest (0.27) at +1.00 eV."]}, "run_times": {"this_property": ["Our DFT code, r²SCAN single point with density of states (4 atoms, 700 k-points, 4,693-point k-mesh for the density of states): 19 s on 4 vCPUs (AMD EPYC)."]}}